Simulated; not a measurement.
{"formula": "SrAg2SnSeS3", "space_group": "P1", "property": "spontaneous polarisation and its reversal", "method": {"name": "r²SCAN+rVV10, with a search for a non-polar structure from which the Berry phase could be followed, at 0 K", "program": "The DFT code, with our own scripts for that search", "known_error": "In our tests on eight crystals a second program repeated the reference's energy within about 4 meV per atom, but those references all had sound paths to their crystals, and lay less than 200 meV per atom above them."}, "notes": ["The reference was relaxed with its symmetry held, and is given with its own axes, origin and order of sites.", "The search went on to far references, which take a large shear, or a shift of over 1.2 Å for some atom or 0.56 Å as a root mean square.", "Of three far references that were found, DFT was given only the two that a learned potential, PET-OMat, chose after relaxing each itself. No value here is the potential's.", "References were sought only in the crystal's primitive cell. An antipolar order that needs a larger cell wasn't tried, and could lie far lower, even below the crystal.", "The values leave out spin–orbit coupling.", "The remaining notes are on the crystal's structure and ground state.", "r²SCAN+rVV10 puts Cu's and Ag's filled d levels too high, so such a compound's gap is typically 0.6 to 1.1 eV too narrow, and can close."], "caution": "Some of these results are doubtful; see the notes after them.", "values": {"spontaneous_polarisation_μC_per_cm2": null, "switching_barrier_upper_bound_meV_per_atom": null, "polar_well_depth_upper_bound_meV_per_atom": null, "ideal_switching_field_upper_bound_MV_per_cm": null, "reference_energy_above_the_crystal_meV_per_atom": 219, "reference_structure": {"space_group": "C2/m", "cell": {"a": 7.475, "b": 9.963, "c": 6.058, "beta": 125.63}, "sites": [["Ag", "4g", 0, 0.2444, 0], ["Sr", "2c", 0, 0, 0.5], ["Sn", "2d", 0, 0.5, 0.5], ["Se", "2b", 0, 0.5, 0], ["S", "2a", 0, 0, 0], ["S", "4f", 0.25, 0.25, 0.5]]}}, "structure": {"cell": {"a": 6.285, "b": 6.317, "c": 6.347, "alpha": 111.69, "beta": 113.09, "gamma": 103.3}, "sites": [["Ag", "1a", 0, 0, 0], ["Ag", "1a", 0.3934, 0.3636, -0.0029], ["Sr", "1a", 0.193, 0.6754, 0.5077], ["Sn", "1a", 0.6808, 0.1618, 0.4901], ["Se", "1a", 0.0678, 0.551, 0.9087], ["S", "1a", 0.3046, 0.1856, 0.489], ["S", "1a", 0.6654, 0.1482, 0.1009], ["S", "1a", 0.7125, 0.7953, 0.5051]], "relaxed_in": "r²SCAN+rVV10", "starting_structure": "a calculated one from the Open Quantum Materials Database"}, "ground_state": {"method": "r²SCAN+rVV10", "program": "dft", "energy_above_hull_meV_per_atom": 29, "magnetic_order": "none"}, "notes_on_the_results": {"notes": ["No polarisation or barrier is given. The reference is a non-polar structure halfway to the reversed crystal, but it has no gap, or one under 0.15 eV, in r²SCAN+rVV10 (whose gaps are usually too narrow). Each atom is taken straight to a nearby place of its kind in the reversed copy, so routes on which a group turns far, and most on which layers slide, aren't tried.", "With no path to it, a reference this high says little of how firmly the crystal is polar, and no depth is given for the polar well.", "A far one, in space group Immm, lies 150 meV per atom above the crystal. It gives no polarisation, since it has no gap, or one under 0.15 eV, in r²SCAN+rVV10 (whose gaps are usually too narrow).", "A far one, in space group P-1, lies 270 meV per atom above the crystal. It gives no polarisation, since it has no gap, or one under 0.15 eV, in r²SCAN+rVV10 (whose gaps are usually too narrow)."]}, "run_times": {"this_property": ["r²SCAN+rVV10 relaxation, 8 runs (8 atoms): from 14 s (5×5×5 k-mesh, 11 steps) to 50 s (630 k-points, 5 steps) on 16 vCPUs (AMD EPYC), summing to 3.9 min.", "The learned potential PET-OMat, screening of polarisation-switching paths (8 atoms, 3 paths): 18 s on 4 vCPUs (AMD EPYC).", "r²SCAN+rVV10 single point (8 atoms, 560 k-points): 20 s on 16 vCPUs (AMD EPYC).", "r²SCAN+rVV10 single point with band energies, 3 runs (8 atoms, 280 k-points): from 14 s (bands at 45 k-points) to 33 s (bands at 665 k-points) on 16 vCPUs (AMD EPYC), summing to 62 s.", "Together these used 85 vCPU-minutes."]}}